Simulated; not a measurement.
{"property": "binding of a point defect to a dislocation", "host": "GaAs", "host_structure": "zinc-blende", "dislocation": "30° Shockley partial", "burgers_vector": "1/6⟨112⟩, 2.31 Å long", "line": "⟨110⟩", "glide_plane": "{111}", "core": "Ga core", "form": "glide set, with its core atoms paired along the line", "defect": "interstitial Zn", "series": ["Interstitials at the 30° Shockley partial (Ga core) in GaAs, by defect", "Interstitial Zn at the dislocations of GaAs, by dislocation"], "definition": "The defect's energy in the perfect crystal less that at its best place found at the core, each over the same cell without it, so that a positive value means attraction. The defect is defined by the atoms added and removed, and may take any shape. The main value has the Fermi level at the middle of each method's own gap, and on each side the charge that HSE06 makes stable there, among those found. The cores' own bands keep their filling.", "cell": "A periodic cell of 576 atoms, 16.0 Å long along the line, has two straight dislocations of opposite sign, joined by a ribbon of intrinsic stacking fault. Each lies 19 Å from the nearest other, and the cell was strained to cancel its mean stress, except along the line. The two cores are chemically unlike, and can carry opposite charges, which shifts each one's electrostatic potential. One dislocation takes the defect.", "method": "Plane-wave PAW DFT in our DFT code, at 0 K, with no vibrations or spin–orbit coupling. Every run has a cutoff of 330 eV (the middle of its fade, and below the program's default for many elements), with our DFT code's larger frozen core for As, and Gaussian smearing of 0.01 eV. r²SCAN relaxed the structures, at its own lattice. The values in HSE06 and a dielectric-dependent r²SCAN hybrid (8.6% exact exchange, which is 1/ε∞ in r²SCAN) are single points on those. Each supercell's energy follows our DFT code's search for lower electronic states, magnetic ones included. The reference is a perfect supercell of 576 atoms with the same length along the line. Forces are under 0.02 eV/Å, at the k-point (¼, ¼, ¼). Charged cells have Kumagai and Oba's correction, with r²SCAN's static permittivity (a mean of 13.7), and the two cells are aligned by the potential at the atoms farthest from the cores. A charge counts only where our own test finds its carriers bound to the defect, and not spread through the cell or along a core. A carrier that only a hybrid's own relaxation would trap is missed.", "search": "At the core the learned potential PET-MAD made 96 relaxations, from unlike hollows and other places and from random leaps. At each charge of the main search another learned potential relaxed 76 starts. In 88 more in all, the interstitial had changed places with a near atom. DFT relaxed 23 structures: the lowest of those, and at other charges its own lowest and some with a bond opened. The perfect crystal was searched likewise, with 12 in DFT.", "known_errors": "This kind of calculation missed its small check against measurements. In Si, r²SCAN binds neutral O 44% and neutral B 90% more strongly than measured, and neutral Au 53% more weakly, though measurements average over sites. A weaker check of sites, mostly against images of nitride alloys, passed with 9 of 10: in eight cases in GaN, AlN and diamond (four from one experiment) r²SCAN puts the solute on the observed side of the core, as its size alone would, and in GaN it picks the dislocation that gathers more Al, but not the one that gathers more Mg. Binding energies in other hosts, and the charge levels, are unchecked. In 15 repeats, a cell with 1.8 times the atoms changed r²SCAN's binding by 0.025 eV (3%) on average, and by up to 0.08 eV (20%) for a charged dopant in GaAs. In 5, a longer line changed it by 0.016 eV (1%) on average. In 29 random cases, two searches from different seeds, one twice as wide and neither with exchanges of atoms, gave main values within 0.05 eV in 25. For a vacancy and an interstitial in SiC they differed by 0.6 and 0.7 eV (19 and 66%). In 6 cases the energy at some charge differed by over 0.1 eV, so the other charges and the levels are less sure. On 67 bindings in 14 semiconductors, r²SCAN in VASP differed by 0.024 eV (2%) on average, and at most by 0.18 eV (43%), for Cu in InP. That leaves out five in which VASP ended in another spin state, and those in which it gave no value. In 58 tests of r²SCAN, PBEsol and RPBE on small cells, these settings gave forces within 0.5% of those at 600 eV with the default cores.", "doubts": ["A charged defect's binding here includes the electrostatic potential of a charged line, which depends on the distance to the other core, and in a real crystal on its screening.", "Some of these results are doubtful; see the notes after them."], "charge": {"at_the_core": 2, "in_the_perfect_crystal": 2}, "binding_energy_eV": {"r²SCAN": 1.35, "HSE06": 1.36, "dielectric-dependent r²SCAN hybrid": 1.37}, "agreement": "All find attraction. They span 0.02 eV, or 1% of their mean size.", "by_charge": {"+2": {"r²SCAN at the core": "3 As at 2.36–2.37 Å, 0.0 μB", "r²SCAN in the perfect crystal": "4 As + 6 Ga at 2.51–2.94 Å, 0.0 μB", "binding_eV": {"r²SCAN": 1.35, "HSE06": 1.36}}, "+1": {"r²SCAN at the core": "3 As + 1 Ga at 2.57–2.89 Å, 1.0 μB", "r²SCAN in the perfect crystal": "4 As + 6 Ga at 2.53–2.92 Å, 1.0 μB", "binding_eV": {"r²SCAN": 1.21}}, "0": {"r²SCAN at the core": "4 As + 1 Ga at 2.44–2.96 Å, 0.0 μB", "r²SCAN in the perfect crystal": "4 As + 1 Ga at 2.34–2.58 Å, 0.0 μB", "binding_eV": {"r²SCAN": 1.35, "HSE06": 1.44}}, "−2": {"r²SCAN at the core": "changes the other dislocation's bonds, probably by passing carriers to it", "r²SCAN in the perfect crystal": "leaves electrons in a band"}}, "charge_levels": {"about": "Transitions between the charges that count, in eV above the perfect crystal's valence edge, so with no shallow, hydrogen-like ones. HSE06 has only the charges that r²SCAN makes stable in or near its gap, at the core or in the crystal. The core's are given only within the window in which the clean core stays neutral, as judged by the clean array's bands and by opening a bond to trap two carriers.", "r²SCAN": {"crystal's_gap": 0.96, "in_the_perfect_crystal": {"+2/0": 0.55}, "window": [0.18, 0.88], "at_the_core": {"+2/0": 0.55}, "binding_eV_with_the_Fermi_level_at_the_window's_ends": [1.35, 1.35]}, "HSE06": {"crystal's_gap": 1.36, "in_the_perfect_crystal": {"+2/0": 0.78}, "window": [0.42, 1.27], "at_the_core": {"+2/0": 0.74}, "binding_eV_with_the_Fermi_level_at_the_window's_ends": [1.36, 1.44]}}, "by_place": {"about": "r²SCAN's binding at each unlike place that it relaxed, with the charge +2 there and in the perfect crystal.", "columns": ["x from the core's middle (Å)", "y", "the clean site's volume (% over the crystal's)", "nearest atoms", "binding (eV)"], "rows": [[0.1, 0.7, 1.5, "3 As at 2.36–2.37 Å", 1.35], [0.3, 0.5, 3.0, "4 As + 2 Ga at 2.54–3.15 Å", 1.23], [0.1, 0.7, 0.7, "3 As + 1 Ga at 2.39–2.48 Å", 0.96]]}, "structures_in_r²SCAN": {"about": "Of the main states. Atoms are given in Å from the guest, with z along the line, and at the core y normal to {111}. The crystal's nearest neighbours are 2.45 Å apart. An interstitial's clean site is the six nearest atoms of the clean cell. A Löwdin charge depends on its basis, and suits only a comparison of the two places.", "clean_core": {"period_ang": 8.02, "in_8.02_ang_of_line": {"rings_of_3_4_5_or_7_atoms": {"5": 3}, "atoms_without_their_four_usual_neighbours": {"Ga bonded to 3 As and 1 Ga": 2}}, "shortest_and_longest_bonds_ang": {"Ga–As": [2.41, 2.56], "Ga–Ga": [2.48, 2.48]}, "least_and_greatest_bond_angle_deg": [88, 129]}, "at_the_core": {"ang_from_the_core's_middle": 0.7, "side": "the extra half-plane's (compressed)", "clean_site's_Voronoi_volume_percent_over_the_crystal's": 1.5, "electron's_potential_energy_at_the_clean_site_over_the_far_atoms'_eV": 0.39, "nearest_atoms": "3 As at 2.36–2.37 Å", "host_atoms_that_moved_over_0.3_bonds": 2, "Lowdin_charge_e": 1.2, "moment_added_to_the_cell_muB": 0.0, "charge_correction_eV": 0.21, "atoms": ["Zn 0.00 0.00 0.00", "As -2.07 -1.06 0.42", "As 2.06 -1.08 -0.43", "As 0.02 2.36 0.05", "Ga 3.21 -0.22 1.60", "Ga -3.23 -0.22 -1.61", "Ga -1.15 3.15 -1.89", "Ga 2.30 3.14 -0.12", "Ga -1.18 3.17 2.02", "Ga -1.85 -3.49 0.72", "Ga 1.82 -3.51 -0.78", "Ga -3.34 -0.22 2.29", "Ga 3.34 -0.22 -2.31", "As 2.00 -1.05 3.61", "As -2.03 -1.04 -3.61", "Ga 0.06 0.00 -4.28", "Ga -0.08 0.01 4.30"]}, "in_the_perfect_crystal": {"nearest_atoms": "4 As + 6 Ga at 2.51–2.94 Å", "host_atoms_that_moved_over_0.3_bonds": 0, "Lowdin_charge_e": 1.4, "moment_added_to_the_cell_muB": 0.0, "charge_correction_eV": 0.21, "atoms": ["Zn 0.00 0.00 0.00", "As 0.00 -2.51 0.00", "As 2.36 0.84 0.00", "As -1.19 0.84 -2.05", "As -1.19 0.84 2.05", "Ga 2.40 -1.69 0.00", "Ga -1.20 -1.69 -2.08", "Ga -1.20 -1.69 2.08", "Ga 1.20 1.70 2.07", "Ga 1.20 1.70 -2.08", "Ga -2.40 1.70 0.00"]}}, "notes_on_the_results": {"doubts": ["Atoms over two bonds from the defect moved by up to 3.5 Å, so the core has shifted or been rebuilt, and the value holds for one defect in each 16 Å of line."]}, "run_times": ["r²SCAN relaxation of the host alone in the dipole's cell, with a search for lower electronic states, in our DFT code (576 atoms): 48 s on one H200.", "a search of a defect's sites and shapes, with the learned potential PET-MAD, 2 runs (576 atoms): 199 to 476 s each on 16 vCPUs (AMD EPYC, Intel Xeon).", "r²SCAN relaxation of the defect in the dipole's cell, with a search for lower electronic states, in our DFT code, 21 runs (577 atoms): 44 to 276 s each on one H200.", "relaxations with a learned potential, and not DFT, 12 runs (577 atoms): 7 to 18 s each on one shared H100.", "r²SCAN relaxation of the defect in the dipole's cell, with a search for lower electronic states, in our DFT code, 2 runs (577 atoms): 57 to 95 s each on one H100.", "r²SCAN relaxation of the host after the guest has left, in the dipole's cell, with a search for lower electronic states, in our DFT code, 2 runs (576 atoms): 52 to 71 s each on one H200.", "HSE06 single point of the defect in the dipole's cell, with a search for lower electronic states, in our DFT code, 2 runs (577 atoms): 87 to 88 s each on one H200.", "HSE06 single point of the host alone in the dipole's cell, with a search for lower electronic states, in our DFT code (576 atoms): 93 s on one H100.", "r²SCAN relaxation of carriers that the clean core traps, in the dipole's cell, with a search for lower electronic states, in our DFT code, 2 runs (576 atoms): 45 to 261 s each on one H200.", "HSE06 single point of carriers that the clean core traps, in the dipole's cell, with a search for lower electronic states, in our DFT code (576 atoms): 93 s on one H200.", "dielectric-dependent r²SCAN hybrid single point of the defect in the dipole's cell, with a search for lower electronic states, in our DFT code (577 atoms): 123 s on one H200.", "dielectric-dependent r²SCAN hybrid single point of the host alone in the dipole's cell, with a search for lower electronic states, in our DFT code (576 atoms): 113 s on one H200.", "r²SCAN relaxation of the host alone in the perfect supercell, with a search for lower electronic states, in our DFT code (576 atoms): 41 s on one H100.", "r²SCAN relaxation of the defect in the perfect supercell, with a search for lower electronic states, in our DFT code, 11 runs (577 atoms): 41 to 196 s each on one H200.", "r²SCAN relaxation of the defect in the perfect supercell, with a search for lower electronic states, in our DFT code (577 atoms): 59 s on one H100.", "HSE06 single point of the defect in the perfect supercell, with a search for lower electronic states, in our DFT code, 2 runs (577 atoms): 89 s each on one H200.", "HSE06 single point of the host alone in the perfect supercell, with a search for lower electronic states, in our DFT code (576 atoms): 87 s on one H200.", "dielectric-dependent r²SCAN hybrid single point of the defect in the perfect supercell, with a search for lower electronic states, in our DFT code (577 atoms): 115 s on one H200.", "dielectric-dependent r²SCAN hybrid single point of the host alone in the perfect supercell, with a search for lower electronic states, in our DFT code (576 atoms): 114 s on one H200."]}